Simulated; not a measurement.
{"formula": "HoMnO3", "space_group": "P6_3cm", "property": "the elastic constants, and the bulk, shear and Young's moduli", "method": {"name": "small strains, starting from the crystal as relaxed in r²SCAN", "program": "our DFT code", "run_in": "r²SCAN", "as_run": ["Our DFT code strained the relaxed crystal, in r²SCAN."], "in_general": "The cell is strained slightly along each independent direction, its atoms are relaxed, and the elastic constants are read from the stresses, in the ground state's own method and magnetic order. The moduli are Hill's means for a dense polycrystal at 0 K. They say how a perfect crystal gives at first, and nothing of when it yields or breaks. Our DFT code, VASP or ABINIT gives the forces and stresses, and our own scripts fit the constants to them. Outside our DFT code they also relax the atoms, and they correct VASP's stress for its cutoff.", "caveats": ["Our PAW files hold the 4f electrons of Ho in the core, as those of a trivalent ion, so its 4f moments and levels are left out unless a method treats that shell by name."]}, "notes": ["Our DFT code strained the relaxed crystal, in r²SCAN."], "values": {"bulk_modulus_in_GPa": 174, "shear_modulus_in_GPa": 79, "Young's_modulus_in_GPa": 207}, "structure": {"cell": {"a": 6.081, "c": 11.406}, "sites": [["Ho", "2a", 0, 0, 0], ["Ho", "4b", "1/3", "2/3", 0.0465], ["Mn", "6c", 0.3337, 0, 0.2767], ["O", "2a", 0, 0, 0.3001], ["O", "4b", "1/3", "2/3", 0.2567], ["O", "6c", 0.305, 0, 0.1134], ["O", "6c", 0.3609, 0, 0.4397]], "relaxed_in": "r²SCAN", "starting_structure": "a measured one from the Crystallography Open Database"}, "notes_on_the_results": {"notes": ["Elastic constants in GPa (atoms relaxed under strains of about 1%, x along a and y in the plane of a and b, averaged over magnetic domains): C₁₁ = 237, C₁₂ = 118, C₁₃ = 135, C₃₃ = 346, C₄₄ = 103.", "A polycrystal, by Hill's mean: bulk modulus 174 GPa, shear modulus 79.3 GPa, Young's modulus 207 GPa, Poisson's ratio 0.30."], "on_the_method": {"caveats": ["Its ground state is ferrimagnetic by opposed spins, unequal in size or number, on sites that are all alike in the starting structure."]}}, "run_times": {"this_calculation": ["Our DFT code, r²SCAN relaxation in a fixed cell for the elastic constants, 7 runs (30 atoms, 75 k-points, spin-polarised): from 32 s (1 step) to 3.8 min (6 steps) on 16 vCPUs, summing to 18 min."]}}